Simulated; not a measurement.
{"formula": "La5GaSe8", "space_group": "I-4", "property": "electronic permittivity and Born charges", "method": {"name": "HSE06 perturbation theory, with the ions held, on the structure from r²SCAN+rVV10", "program": "dft", "known_error": "In our tests of HSE06 on 19 crystals without moments, the electronic permittivity was typically 2% from the measured one, and at worst 35% too low."}, "notes": ["The indices and the reflectance, at normal incidence, hold well below the gap and above the vibrations, and the polarisability is by Clausius and Mossotti's relation. A single permittivity is a mean over directions, and the single index and the reflectance follow from the mean electronic permittivity. The principal indices are listed lowest first, and the birefringence is their spread.", "Tensors have x along a and y in the plane of a and b, and a Born tensor is that of the atom at its site's listed position, with a row for each direction of the field. An element's sites are numbered in the structure's order.", "The structure's stability wasn't tested in HSE06.", "The remaining notes are on the crystal's structure and ground state.", "The gap in r²SCAN+rVV10 is typically 20 to 30% too narrow, by our tests."], "caution": "Some of these results are doubtful; see the notes after them.", "structure": {"cell": {"a": 9.078, "c": 9.039}, "sites": [["La", "2a", 0, 0, 0], ["La", "8g", 0.1309, 0.2482, 0.6206], ["Ga", "2c", 0, 0.5, 0.25], ["Se", "8g", 0.0747, 0.1718, 0.2983], ["Se", "8g", 0.0754, 0.321, 0.9409]], "relaxed_in": "r²SCAN+rVV10", "starting_structure": "a calculated one from the Alexandria database"}, "values": {"electronic_permittivity": 8.63, "refractive_index": 2.94, "principal_refractive_indices": [2.906, 2.952, 2.952], "birefringence": 0.046, "reflectance_below_the_gap": 0.242, "electronic_polarisability_Å3_per_formula_unit": 63.8, "electronic_permittivity_tensor": [[8.72, 0, 0], [0, 8.72, 0], [0, 0, 8.45]], "born_charges_e": [{"site": "La1", "mean": 4.21, "tensor": [[4.13, -0.01, 0], [0.01, 4.13, 0], [0, 0, 4.36]]}, {"site": "La2", "mean": 4.15, "tensor": [[4.14, 0.17, -0.06], [0.11, 4.12, 0.1], [-0.03, 0.07, 4.18]]}, {"site": "Ga", "mean": 2.42, "tensor": [[2.58, 0.08, 0], [-0.08, 2.58, 0], [0, 0, 2.1]]}, {"site": "Se1", "mean": -2.92, "tensor": [[-2.98, 0.18, 0.24], [0.23, -2.72, -0.28], [0.21, -0.21, -3.06]]}, {"site": "Se2", "mean": -2.88, "tensor": [[-3.0, -0.24, -0.22], [-0.21, -2.91, -0.07], [-0.33, -0.03, -2.73]]}]}, "ground_state": {"method": "r²SCAN+rVV10", "program": "dft", "energy_above_hull_meV_per_atom": 37, "magnetic_order": "none"}, "notes_on_the_results": {"notes": ["Those differ slightly, which adds to the error of any difference between the runs, and can by itself fail a check.", "The field's first k-mesh was too coarse, so HSE06's response is from a finer one.", "Where the gap without exact exchange is narrow or closed, as it is here, HSE06's electronic permittivity can be far off."]}, "run_times": {"this_property": ["HSE06 single point (14 atoms, 16 k-points): 18 s on 16 vCPUs (AMD EPYC).", "HSE06 DFPT permittivity and Born charges with their ground state (14 atoms, 16 k-points): 10 min on 32 vCPUs (Intel Xeon).", "r²SCAN DFPT permittivity and Born charges with their ground state (14 atoms, 16 k-points): 2.0 min on 16 vCPUs (Intel Xeon).", "r²SCAN DFPT permittivity and Born charges with their ground state (14 atoms, 45 k-points, further k-points of its own for the field's response): 50 s on 16 vCPUs (Intel Xeon).", "HSE06 DFPT permittivity and Born charges with their ground state (14 atoms, 45 k-points, further k-points of its own for the field's response): 4.3 min on 32 vCPUs (Intel Xeon).", "Together these used 8.5 vCPU-hours."]}}